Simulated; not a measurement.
{"formula": "MgGa2Se4", "space_group": "I-4", "property": "relaxed structure and formation energy", "method": {"name": "r²SCAN+rVV10", "program": "dft", "known_error": "On compounds with a large volume per atom in our tests, it missed measured formation enthalpies by 0.06 eV per atom and volumes by 1.7% on average. Its competing phases and elements may have used any of our builds. Put on one zero, their energies agreed within 0.13 meV per atom in nine of ten, but about one magnetic run in fifty ended in another state."}, "notes": ["A learned potential took the relaxation's first steps, and DFT finished it. No distortion of lower symmetry was looked for, except any that an order of spins or orbitals brings, so the crystal may be unstable against one.", "The hull is built from a list of measured and predicted phases of these elements, in the same method. Most of those were relaxed by a learned potential and then loosely by DFT, which in a few left the potential's cell as it was.", "A label such as Ga1 counts that element's sites, in the structure's order.", "The formation energy is relative to hcp Mg, α-Ga and trigonal Se.", "The gap in r²SCAN+rVV10 is typically 20 to 30% too narrow, by our tests."], "structure": {"cell": {"a": 5.719, "c": 10.741}, "sites": [["Mg", "2a", 0, 0, 0], ["Ga", "2b", 0, 0, 0.5], ["Ga", "2c", 0, 0.5, 0.25], ["Se", "8g", 0.2308, 0.2445, 0.6357]], "relaxed_in": "r²SCAN+rVV10", "before_relaxation": {"source": "a calculated one, made by putting other elements into a structure from the Materials Project or the Crystallography Open Database and relaxing it with the learned potential PET-OMat", "space_group": "I-4", "cell": {"a": 5.833, "c": 10.885}, "sites": [["Mg", "2a", 0, 0, 0], ["Ga", "2b", 0, 0, 0.5], ["Ga", "2c", 0, 0.5, 0.25], ["Se", "8g", 0.2324, 0.2435, 0.6352]]}}, "values": {"formation_energy_eV_per_atom": -0.925, "energy_above_hull_meV_per_atom": 0, "cohesive_energy_eV_per_atom": 3.59, "band_gap_eV": 2.5, "gap_is_direct": true, "least_direct_gap_eV": 2.5, "density_g_per_cm3": 4.53, "volume_Å3_per_atom": 25.09, "magnetic_order": "none", "dimensions_of_bonding": 3, "is_polar": false, "nearest_neighbours_Å": {"Ga–Se": 2.41, "Mg–Se": 2.57}, "neighbours": {"Mg": "4 Se at 2.57 Å [MgSe₄ tetrahedron]", "Ga1": "4 Se at 2.41 Å [GaSe₄ tetrahedron]", "Ga2": "4 Se at 2.42 Å [GaSe₄ tetrahedron, angles 105 to 119°]", "Se": "2 Ga at 2.41 and 2.42 Å and 1 Mg at 2.57 Å"}, "shortest_distances_of_other_pairs_Å": {"Mg–Ga": 3.92, "Ga–Ga": 3.92}, "lowest_mixture_of_other_formulas": [{"formula": "Ga2Se3", "space_group": "Cc", "share_of_atoms": 0.714, "formation_energy_eV_per_atom": -0.694, "structure_is_from": "the Materials Project"}, {"formula": "MgSe", "space_group": "Fm-3m", "share_of_atoms": 0.286, "formation_energy_eV_per_atom": -1.473, "structure_is_from": "the Materials Project"}], "energy_above_that_mixture_meV_per_atom": -8}, "measured": ["Measured: band gap 2.96 eV (defect chalcopyrite-like, tetragonal, powder, 300 K, UV-Vis-NIR diffuse reflectance)."], "notes_on_the_results": {"notes": ["Through its 4 Se, Mg shares corners with 8 Ga. Through its 4 Se, each Ga shares corners with 4 Mg and 4 Ga (Ga–Se–Ga 109°).", "Learned potentials relaxed some other structures of this formula and put them higher, and DFT didn't calculate them, so one may still be lower. The nearest are in space groups R-3m and Cccm, and are estimated to lie about 15 and 135 meV per atom higher.", "The relaxed crystal is itself among the listed phases, one built by analogy with a form of ZnGa₂Se₄.", "No moments survive from a start with parallel spins.", "The band gap is direct, at Γ."]}, "run_times": {"relaxation_and_ground_state": ["The learned potential PET-MAD, first guess at the structure, which DFT may not use (7 atoms): 15 s on 4 vCPUs (AMD EPYC).", "r²SCAN+rVV10 single point, 2 runs (7 atoms): 11 s (4×4×4 k-mesh, spin-polarised) and 13 s (245 k-points) on 4 vCPUs (AMD EPYC).", "r²SCAN+rVV10 relaxation (7 atoms, 4×4×4 k-mesh, 5 steps): 12 s on 4 vCPUs (AMD EPYC).", "r²SCAN+rVV10 single point with band energies, 5 runs (7 atoms, 4×4×4 k-mesh): from 8 s (bands at 15 k-points) to 14 s (bands at 62 k-points) on 4 vCPUs (AMD EPYC), summing to 53 s.", "Together these used 6.9 vCPU-minutes."]}}